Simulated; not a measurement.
{"formula": "Hf2N", "space_group": "R-3m", "property": "orbital make-up of the electronic states", "method": {"name": "r²SCAN, with Löwdin's projections of the states", "program": "our DFT code", "known_error": "In our tests on 61 crystals, our DFT code and VASP agreed within 0.05 eV on a centre and 1 point on a share nine times in ten, but another choice of orbitals often changes a share by 10 to 60% of itself, and typically moves a centre by 0.1 eV, or by 0.3 for an early metal's d and 0.7 for a metal's p."}, "notes": ["Our DFT code projects the states on free atoms' orbitals, made orthogonal by Löwdin's method, and our own script averages over energy, so counts and shares are approximate.", "A shell's centre is the mean energy of the middle 80% of its filled states, over all its element's atoms, and its marks are the means around their 10% and 90% points. Its count includes its share of the bonds, so a formally empty shell has one too.", "What a shell has below the lowest energy that is counted, as in the 2s bands of N, O and F, is left out, so its count can be short.", "Energies are from the Fermi level, and states are counted down to −12 eV. A shell may have gaps between its marks, so its centre is a mean and needn't be a level. Weight in a distant band can pull a mark far out, and the centre too.", "Densities of states are of both spins, and are converged to about 5%, except beside narrow peaks and in dips. Those at the Fermi level are averaged over about 0.1 eV, so beside a steep edge they take in its tail.", "The rest of the states lies in shells that aren't named, such as most elements' outer s, or in no orbital, as between the atoms. Most metals' empty p shells aren't projected on, so their neighbours' counts and shares take in part of that weight.", "These states are calculated without spin–orbit coupling, which would split Hf 5d."], "caution": "The crystal's structure or ground state is in some doubt; see the notes after the results.", "values": {"filled_shells": {"Hf 5d": {"electrons_per_atom": 2.7, "centre_eV": -2.54, "lower_mark_eV": -6.3, "upper_mark_eV": -0.4}, "N 2p": {"electrons_per_atom": 4.0, "centre_eV": -5.69, "lower_mark_eV": -6.9, "upper_mark_eV": -4.1}}, "states_at_the_fermi_level_per_eV_per_atom": 0.44, "mean_states_per_eV_per_atom_in_ranges_from_the_fermi_level": {"−1.5 to 0 eV": 0.56, "−0.3 to 0 eV": 0.48, "0 to 0.3 eV": 0.47, "0 to 1.5 eV": 0.49}, "shares_at_the_fermi_level_percent": {"Hf 5d": 86, "N 2p": 8, "the rest": 6}, "states_at_the_fermi_level_per_eV_per_atom_of_its_element": {"Hf 5d": 0.57, "N 2p": 0.1}}, "structure": {"cell": {"a": 3.215, "c": 15.573}, "sites": [["Hf", "6c", 0, 0, 0.2532], ["N", "3a", 0, 0, 0]], "relaxed_in": "r²SCAN", "starting_structure": "a calculated one from the Alexandria database"}, "ground_state": {"method": "r²SCAN", "program": "our DFT code", "energy_above_hull_meV_per_atom": 99, "magnetic_order": "antiferromagnetic"}, "notes_on_the_results": {"notes": ["Within 1.5 eV of the Fermi level the density of states, per eV and atom and averaged over about 0.1 eV, is highest (0.84) at −0.35 eV. It stays above half of that from −0.62 to +0.58 eV. Within 1.5 eV of the Fermi level it is lowest (0.31) at −0.85 eV.", "The remaining notes are on the crystal's structure and ground state.", "Another structure of this formula, one from OQMD in space group Pnnm, lies 93 meV per atom below the crystal.", "Only some starts reach its moments, and DFT often gives such a metal moments that the real one lacks, so this one's may not be real."]}, "run_times": {"this_property": ["Our DFT code, r²SCAN single point with density of states (6 atoms, 13×13×13 k-mesh, 24×24×24 k-mesh for the density of states, spin-polarised): 54 s on 16 vCPUs (Intel Xeon)."]}}